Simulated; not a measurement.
{"formula": "NiMnTe3", "space_group": "R-3", "property": "orbital make-up of the electronic states", "method": {"name": "r²SCAN, with Löwdin's projections of the states", "program": "our DFT code", "known_error": "In our tests on 61 crystals, our DFT code and VASP agreed within 0.05 eV on a centre and 1 point on a share nine times in ten, but another choice of orbitals often changes a share by 10 to 60% of itself, and typically moves a centre by 0.1 eV, or by 0.3 for an early metal's d and 0.7 for a metal's p."}, "notes": ["Our DFT code projects the states on free atoms' orbitals, made orthogonal by Löwdin's method, and our own script averages over energy, so counts and shares are approximate.", "A shell's centre is the mean energy of the middle 80% of its filled states, over all its element's atoms, and its marks are the means around their 10% and 90% points. Its count includes its share of the bonds, so a formally empty shell has one too.", "Energies are from the Fermi level, and states are counted down to −12 eV, or −17 for Te 5s and Te 5p. A shell may have gaps between its marks, so its centre is a mean and needn't be a level. Weight in a distant band can pull a mark far out, and the centre too.", "Densities of states are of both spins, and are converged to about 5%, except beside narrow peaks and in dips. Those at the Fermi level are averaged over about 0.1 eV, so beside a steep edge they take in its tail.", "The rest of the states lies in shells that aren't named, such as most elements' outer s, or in no orbital, as between the atoms. Most metals' empty p shells aren't projected on, so their neighbours' counts and shares take in part of that weight.", "These states are calculated without spin–orbit coupling, which would split Te 5p.", "The remaining notes are on the crystal's structure and ground state.", "r²SCAN can give a metal moments that are too large, or that the real one lacks, and can choose the wrong order."], "caution": "The crystal's structure or ground state is in some doubt; see the notes after the results.", "structure": {"cell": {"a": 6.86, "c": 17.535}, "sites": [["Ni", "6c", 0, 0, 0.1598], ["Mn", "6c", 0, 0, 0.3463], ["Te", "18f", 0.0149, 0.3231, 0.7526]], "relaxed_in": "r²SCAN", "starting_structure": "a calculated one from the Alexandria database"}, "values": {"filled_shells": {"Ni 3d": {"electrons_per_atom": 8.8, "centre_eV": -2.34, "lower_mark_eV": -3.8, "upper_mark_eV": -1.2}, "Mn 3d": {"electrons_per_atom": 5.5, "centre_eV": -3.46, "lower_mark_eV": -4.7, "upper_mark_eV": -1.5}, "Te 5s": {"electrons_per_atom": 1.9, "centre_eV": -11.63, "lower_mark_eV": -12.7, "upper_mark_eV": -8.3}, "Te 5p": {"electrons_per_atom": 4.4, "centre_eV": -3.3, "lower_mark_eV": -5.7, "upper_mark_eV": -0.8}}, "states_at_the_fermi_level_per_eV_per_atom": 0.61, "mean_states_per_eV_per_atom_in_ranges_from_the_fermi_level": {"−1.5 to 0 eV": 0.6, "−0.3 to 0 eV": 0.52, "0 to 0.3 eV": 0.55, "0 to 1.5 eV": 0.59}, "shares_at_the_fermi_level_percent": {"Te 5p": 55, "Ni 3d": 24, "Mn 3d": 14, "Te 5s": 3, "the rest": 5}, "states_at_the_fermi_level_per_eV_per_atom_of_its_element": {"Ni 3d": 0.72, "Mn 3d": 0.44, "Te 5s": 0.026, "Te 5p": 0.56}}, "ground_state": {"method": "r²SCAN", "program": "our DFT code", "energy_above_hull_meV_per_atom": 124, "magnetic_order": "antiferromagnetic", "kind_of_order_is_decided_in_this_method": false}, "notes_on_the_results": {"notes": ["Within 1.5 eV of the Fermi level the density of states, per eV and atom and averaged over about 0.1 eV, is highest (1.05) at the lower end of that range. Within 1.5 eV of the Fermi level it is lowest (0.20) at +1.25 eV.", "The remaining notes are on the crystal's structure and ground state.", "The magnetic order is undecided, since the lowest states are too close to rank with confidence.", "The Mn ions lie on a symmetry axis and, by a rough count from the net moment, may have their d level partly filled. Uniform strains that split it led to no clearly lower state, but no run started from a Jahn–Teller distortion that alternates from ion to ion. So r²SCAN could have missed a gap that needs such a distortion, or an order of the orbitals or charges."]}, "run_times": {"this_property": ["Our DFT code, r²SCAN single point with density of states (20 atoms, 6×6×6 k-mesh, 11×11×11 k-mesh for the density of states, spin-polarised): 3.2 min on 16 vCPUs (AMD EPYC)."]}}